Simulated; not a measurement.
{"formula": "Sc2NiAg", "space_group": "P4/mmm", "property": "electric field gradients and quadrupole couplings", "method": {"name": "r²SCAN", "program": "dft", "known_error": "In our tests on 74 crystals, 83 quadrupole couplings of various elements lay typically 10% from the measured ones, and within 25% four times in five, though small ones can be far off."}, "notes": ["The gradients are for atoms at rest. Vzz is the tensor's principal value of largest size. A coupling is the size of eQVzz/h, for the isotope's tabulated quadrupole moment Q (Stone, IAEA, INDC(NDS)-0833, 2021)."], "caution": "Some of these results are doubtful; see the notes after them.", "structure": {"cell": {"a": 4.648, "c": 3.298}, "sites": [["Sc", "2e", 0, 0.5, 0.5], ["Ni", "1a", 0, 0, 0], ["Ag", "1c", 0.5, 0.5, 0]], "relaxed_in": "r²SCAN", "starting_structure": "a calculated one from the Alexandria database"}, "values": {"sites": {"Sc": {"Vzz_1e21_V_per_m2": 0.25, "asymmetry": 0.5, "Vzz_axis": "at right angles to c", "isotope": "45Sc", "quadrupole_coupling_size_MHz": 1.33, "highest_NQR_line_MHz": 0.278}, "Ni": {"Vzz_1e21_V_per_m2": null}, "Ag": {"Vzz_1e21_V_per_m2": 0.13, "asymmetry": 0.0}}}, "ground_state": {"method": "r²SCAN", "program": "dft", "energy_above_hull_meV_per_atom": 68, "magnetic_order": "none"}, "notes_on_the_results": {"notes": ["In 10²¹ V/m², Vzz comes out as −0.13 (asymmetry 0.00) at Ni. That isn't given as a value, since it changes much with the k-points.", "At Ag, a coarser mesh of k-points may change the gradient by up to a quarter, or by 0.04 × 10²¹ V/m² where it is small.", "The remaining notes are on the crystal's structure and ground state.", "Another structure of this formula, one from Alexandria in space group P4/mmm too but with its atoms arranged differently, lies 66 meV per atom below the crystal."]}, "run_times": {"this_property": ["r²SCAN single point with electric field gradients (4 atoms, 13,872 k-points): 39 s on 16 vCPUs (Intel Xeon).", "r²SCAN single point with electric field gradients (4 atoms, 5,408 k-points): 28 s on 4 vCPUs (Intel Xeon).", "Together these used 12 vCPU-minutes."]}}